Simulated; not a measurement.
{"formula": "Y3AlO6", "space_group": "Cmc2_1", "property": "point defect", "of": {"defect": "N on O's site", "site": ["O", "4a", 0, 0.4548, 0.7065]}, "method": {"name": "HSE06 supercell at one k-point, with the atoms held where r²SCAN left them after a search in PBEsol, and corrected for its size", "program": "VASP 6.6.1, with our DFT code for the band gap and the permittivities, and pydefect 0.10.1 for the correction", "known_error": "Only two deep acceptors' levels were checked, which were 0.06 and 0.13 eV deeper than measured."}, "notes": ["Each charge's spin was chosen at a k-point that splits degenerate levels, and in PBEsol unless another came close there, so a higher one may be the true one. Only the nearest neighbours are listed, so longer bonds may be left out.", "The remaining notes are on the crystal's structure and ground state.", "The gap in r²SCAN is typically 20 to 30% too narrow, by our tests."], "caution": "Some of these results are doubtful; see the notes after them.", "structure": {"cell": {"a": 8.818, "b": 11.051, "c": 5.355}, "sites": [["Y", "4a", 0, 0.1032, 0], ["Y", "8b", 0.1927, 0.3941, 0.0447], ["Al", "4a", 0, 0.3056, 0.5813], ["O", "4a", 0, 0.2864, 0.2539], ["O", "4a", 0, 0.4548, 0.7065], ["O", "8b", 0.153, 0.238, 0.7453], ["O", "8b", 0.1605, 0.0157, 0.2738]], "relaxed_in": "r²SCAN", "starting_structure": "a calculated one from the Materials Project"}, "values": {"host_band_gap_eV": 6.08, "stable_charges": [3, 2, 1, 0, -1], "transition_levels": [{"charges": "+3/+2", "above_valence_band_eV": 0.88, "below_conduction_band_eV": 5.2}, {"charges": "+2/+1", "above_valence_band_eV": 1.16, "below_conduction_band_eV": 4.91}, {"charges": "+1/0", "above_valence_band_eV": 1.89, "below_conduction_band_eV": 4.18}, {"charges": "0/-1", "above_valence_band_eV": 2.11, "below_conduction_band_eV": 3.97}]}, "ground_state": {"method": "r²SCAN", "program": "our DFT code", "energy_above_hull_meV_per_atom": 15, "magnetic_order": "none"}, "notes_on_the_results": {"notes": ["Charges from +3 to −1 were calculated, in a supercell of 80 atoms whose images lie 10.3 Å apart. There, at one mean-value k-point, away from Γ, VASP relaxed 20 defect structures with PBEsol, and then, with r²SCAN, the best at each charge that the defect held. A relaxation stops, often at its first step in the second functional, once it is predicted to gain under 4 meV more in the first or 8 meV in the second, and that gain is counted. One that runs out of steps may have up to 50 meV left. The size correction (after Kumagai and Oba) uses a static permittivity of 12.8 to 13.7 by axis. Of three sites it is on the one that is lowest at a charge of −1, by 0.31 and 0.57 eV in PBEsol. Its other charges were started only there, and on another site its levels may differ. Of the four sites that O has, only three were calculated.", "VASP then ran HSE06 on five of the defect's structures and on the perfect cell, with the atoms held. Those are the states that were stable in r²SCAN or might become so, and the hybrid hasn't tested any other charge. The valence-band top is the perfect cell's highest level, moved by r²SCAN's step from its k-point to the true top, and the gap of 6.1 eV is HSE06's by our DFT code.", "As the Fermi level rises through the gap, the defect's charge goes from +3 to +2, then +1, then 0, then −1. (+3/+2) lies 0.88 eV above the valence-band top and 5.20 eV below the conduction-band bottom. (+2/+1) lies 1.16 eV above the valence-band top and 4.91 eV below the conduction-band bottom. (+1/0) lies 1.89 eV above the valence-band top and 4.18 eV below the conduction-band bottom. (0/−1) lies 2.11 eV above the valence-band top and 3.97 eV below the conduction-band bottom.", "Counting from the valence-band top, the study from r²SCAN's energies, in the same gap, has (+3/+2) at 0.93 eV; (+2/+1) at 1.12 eV; (+1/0) at 1.62 eV; (0/−1) at 2.15 eV.", "At a charge of −1, it has 1 Al at 1.83 Å and 4 Y at 2.44 to 2.48 Å, where O had 1 Al at 1.78 Å and 4 Y at 2.54 to 2.57 Å. At a charge of 0, with one unpaired electron and 74% of the atoms' spin on one N, it has 1 Al at 1.88 Å and 4 Y at 2.45 to 2.76 Å, where O had 1 Al at 1.78 Å and 4 Y at 2.54 to 2.57 Å. At a charge of +1, it has 1 O at 1.57 Å, 1 Al at 1.97 Å and 4 Y at 2.48 to 2.69 Å, where O had 1 Al at 1.78 Å and 4 Y at 2.54 to 2.57 Å, and one O atom has moved 1.2 Å towards the defect's site. At a charge of +2, with one unpaired electron and 84% of the atoms' spin on one N and one O, it has 1 O at 1.37 Å, 1 Al at 1.92 Å and 2 Y at 2.51 to 2.64 Å, where O had 1 Al at 1.78 Å and 4 Y at 2.54 to 2.57 Å (of which 2 Y are now 2.80 to 3.00 Å away), and one O atom has moved 1.8 Å towards the defect's site. At a charge of +3, with two unpaired electrons and 85% of the atoms' spin on one N and one O, it has 1 O at 1.27 Å and 2 Y at 2.71 to 2.76 Å, where O had 1 Al at 1.78 Å and 4 Y at 2.54 to 2.57 Å (of which 2 Y are now 2.81 to 3.03 Å away and 1 Al is now 2.02 Å away), and one O atom has moved 1.8 Å towards the defect's site.", "At a charge of +3, HSE06 leaves a force of 1.2 eV/Å, net of any in the perfect cell, on an atom, so that state might gain up to some tenths of an eV by relaxing.", "In r²SCAN another spin lay about as low at a charge of +3. The hybrid wasn't run with that spin, so such a charge may be more stable than it seems here.", "The charge 0 is stable by only 0.11 eV, which is within this method's error, so it may not be stable at all. HSE06 often makes so wide a gap too narrow, by a few tenths of an eV or, in the widest, by over 2 eV, so levels may lie further from one edge or both than is given, and one just inside the true gap may be missed.", "The remaining notes are on the crystal's structure and ground state.", "Learned potentials relaxed some other structures of this formula and put them higher, and DFT didn't calculate them, so one may still be lower."]}, "run_times": {"this_property": ["Our DFT code, r²SCAN single point (20 atoms, 48 k-points): 19 s on 4 vCPUs (Intel Xeon Platinum 8488C).", "Our DFT code, HSE06 single point with band energies (20 atoms, 36 k-points, bands at 5 k-points): 1.9 min on 16 vCPUs (AMD EPYC).", "Our DFT code, r²SCAN single point with band energies (20 atoms, 90 k-points, bands at 4 k-points): 14 s on 4 vCPUs (AMD EPYC 9R45).", "Our DFT code, r²SCAN DFPT Γ-point phonons, permittivity and Born charges with their ground state (20 atoms, 48 k-points, further k-points of its own for the field's response): 39 s on 16 vCPUs (AMD EPYC).", "pydefect, finite-size charge corrections, 26 runs: 2 to 3 s each on 4 vCPUs, summing to 59 s.", "Its runs, timed or not, include those on the perfect crystal, and the semilocal search for the defect's structures."]}}